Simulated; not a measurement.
{"material": "amorphous Sb₃₂Ge₁₉Se₄₉", "family": "infrared chalcogenide glasses", "design": {"base": "Se", "second": "Sb", "second_percent": 32, "third": "Ge", "third_percent": 19, "fourth": null, "fourth_percent": 0}, "nominal_atomic_percent": {"Ge": 19.0, "Sb": 32.0, "Se": 49.0}, "method": "One cell of this glass, which learned potentials quenched from the melt and DFT then relaxed. One cell's values scatter about the glass's. The melts were cooled under a load, which was chosen to bring six trial glasses near their measured densities. So fast a quench leaves more disorder than a real glass has, and the composition may really crystallise or unmix. VASP then calculated the cells in r²SCAN+rVV10 at one k-point, without spin. A cell counts as relaxed if no force is over 0.15 eV/Å. A learned potential proposes how the ions follow a strain or a field, and directions in which it slides are pinned. That can leave one cell's modulus a fifth too high. The moduli are Voigt's averages, an upper bound. Neighbours are counted within 0.4 Å of the sum of their covalent radii but not across four-membered rings, and their means are over the atoms. The mean bond length averages each kind of bond's median. The formation energy is from the elements' crystals and molecules, whose runs had their own cutoff and k-meshes, with no correction. The electrons' responses are plain r²SCAN's. The spectrum is of independent electrons on a finer mesh, with the empty bands raised by HSE06's shift. Tauc's line is fitted where α is 100,000 to 400,000 per cm. The index is at 1550 nm, from that spectrum alone. The index leaves out the defects' absorption, below the Tauc gap or under 0.25 eV in r²SCAN. A nearly gapless cell's index can be a fifth from the others'.", "check_against_measurements": {"summary": "Against measurements on chalcogenide films and glasses, this method's mean error, and its root-mean-square error in a change, were: density 3% low and 4% (32 cases, and 1 with no value); Young's modulus 14% low and 20% (32 cases); index 7% high and 11% (18 cases); dielectric constant κ 4% high and 24% (8 cases, and 2 with no value); Tauc gap 22% low and 29% (27 cases). Over amorphous materials of all sorts, they were 1% high and 2% for 50 bond lengths, and 1% high and 13% for 53 coordination numbers. Between like materials the Tauc gap did no better than predicting no change. There were too few cases to judge dielectric constant κ. No formation energy or thermal conductivity was compared.", "properties": {"density": {"bar": "met", "least_change_taken_as_resolved": "10%"}, "Young's modulus": {"bar": "missed, with an error in a change of 20%, against a bar of 13% and 44% for predicting no change", "least_change_taken_as_resolved": "22%"}, "refractive index": {"bar": "missed, with an error in a change of 11%, against a bar of 3.5% and 22% for predicting no change", "least_change_taken_as_resolved": "13%"}, "mean bond length": {"bar": "missed, with an error in a change of 2.7% among films, against a bar of 2% and 22% for predicting no change", "least_change_taken_as_resolved": "4%"}, "mean coordination number": {"bar": "missed, with an error in a change of 13% (15% among films), against a bar of 10% and 69% for predicting no change", "least_change_taken_as_resolved": "17%"}}, "failed": {"Tauc gap, between like materials": "an error in a change of 29%, against a bar of 9% and 24% for predicting no change"}}, "atoms_in_the_cell": {"Ge": 19, "Sb": 32, "Se": 49}, "density_g_per_cm3": 5.238, "youngs_modulus_gpa": 27.387, "mean_coordination": 2.8, "mean_bond_length_angstrom": 2.616, "formation_energy_ev_per_atom": -0.124, "static_dielectric_constant": 27.173, "refractive_index": 4.026, "tauc_gap_ev": 0.648, "bulk_modulus_gpa": 18.327, "shear_modulus_gpa": 10.946, "electronic_dielectric_constant": 14.125, "hse06_gap_between_levels_at_gamma_ev": 0.84, "failures": [], "structure_from_the_learned_potential": {"cubic_cell_side_angstrom": 14.263, "positions_angstrom": {"Ge": [[8.663, 5.494, 4.67], [2.011, 11.153, 1.166], [11.828, 5.959, 13.025], [14.099, 10.315, 8.141], [5.752, 5.313, 12.758], [13.571, 9.428, 1.966], [4.627, 13.355, 8.223], [1.36, 13.469, 0.648], [10.872, 10.082, 10.333], [3.923, 6.923, 7.492], [6.868, 13.307, 9.362], [13.66, 12.103, 4.142], [6.576, 9.433, 3.457], [14.151, 0.551, 6.597], [3.689, 4.564, 1.294], [9.91, 7.824, 1.963], [5.915, 11.115, 12.269], [8.013, 2.737, 11.25], [1.295, 4.519, 12.671]], "Sb": [[11.366, 12.689, 9.891], [8.718, 1.054, 4.471], [3.157, 13.506, 4.346], [12.976, 2.952, 9.253], [9.841, 10.479, 4.855], [6.039, 10.097, 7.124], [0.095, 6.852, 2.487], [11.702, 7.558, 7.98], [5.538, 12.896, 1.948], [11.373, 2.867, 6.633], [3.454, 0.195, 11.833], [12.198, 8.959, 5.434], [7.359, 1.611, 7.026], [1.565, 5.546, 9.339], [1.96, 1.701, 3.28], [9.105, 13.328, 12.688], [3.214, 8.281, 12.86], [3.896, 7.267, 1.249], [13.514, 3.954, 5.01], [7.48, 11.607, 0.115], [8.038, 5.194, 8.389], [11.757, 6.678, 3.744], [0.579, 14.226, 12.498], [12.923, 2.399, 13.359], [9.668, 9.461, 12.689], [3.814, 6.932, 4.834], [8.495, 7.174, 11.342], [6.905, 7.588, 1.122], [0.989, 7.806, 5.032], [13.62, 11.775, 11.579], [7.672, 3.379, 1.595], [11.373, 0.675, 0.963]], "Se": [[11.46, 2.059, 11.225], [9.54, 8.897, 8.694], [11.467, 4.357, 0.387], [8.554, 13.572, 7.768], [6.087, 4.118, 10.608], [8.172, 5.743, 13.57], [11.466, 8.129, 14.135], [4.706, 0.324, 6.132], [14.068, 6.351, 12.304], [12.196, 0.553, 5.34], [9.075, 1.285, 14.03], [4.316, 10.574, 1.218], [1.095, 12.819, 6.006], [1.482, 2.929, 10.998], [1.239, 2.446, 6.107], [12.171, 11.774, 7.62], [4.537, 9.473, 4.924], [5.274, 3.27, 14.219], [8.132, 8.52, 5.143], [3.808, 11.149, 8.023], [6.626, 5.557, 2.818], [5.958, 7.825, 8.373], [7.263, 11.112, 10.224], [3.192, 0.614, 9.273], [13.828, 0.538, 8.941], [1.061, 11.77, 9.663], [9.731, 3.314, 3.666], [3.117, 5.848, 11.713], [1.466, 3.831, 0.628], [6.527, 1.567, 3.129], [3.71, 3.706, 3.524], [8.972, 2.737, 8.859], [2.235, 8.051, 8.726], [3.642, 4.651, 8.104], [11.423, 12.674, 13.997], [1.25, 10.526, 3.388], [5.775, 8.688, 12.314], [6.774, 0.46, 11.277], [14.01, 13.903, 2.366], [10.101, 10.235, 2.289], [0.687, 9.723, 14.128], [3.21, 0.618, 1.015], [10.263, 5.53, 6.878], [13.035, 9.026, 10.141], [6.809, 4.541, 6.174], [6.93, 11.819, 3.916], [0.039, 5.874, 6.588], [3.679, 11.83, 11.867], [10.717, 5.846, 10.929]]}}, "structure_relaxed_by_dft": {"cubic_cell_side_angstrom": 14.259, "positions_angstrom": {"Ge": [[8.618, 5.712, 4.476], [2.029, 11.193, 1.024], [11.727, 5.917, 12.967], [14.046, 10.149, 8.272], [5.593, 5.257, 12.684], [13.666, 9.382, 1.902], [4.719, 13.411, 8.286], [1.335, 13.507, 0.604], [10.778, 10.118, 10.28], [3.895, 6.96, 7.63], [6.954, 13.361, 9.393], [13.71, 12.065, 4.057], [6.403, 9.518, 3.435], [14.209, 0.522, 6.53], [3.582, 4.503, 1.225], [9.897, 7.639, 1.927], [5.92, 11.207, 12.321], [8.058, 2.886, 11.237], [0.61, 3.987, 12.823]], "Sb": [[11.319, 12.709, 9.794], [8.763, 1.098, 4.368], [3.283, 13.429, 4.433], [13.059, 2.946, 9.09], [9.737, 10.224, 4.919], [6.059, 10.096, 7.162], [0.393, 6.894, 2.494], [11.807, 7.542, 7.871], [5.537, 12.963, 2.037], [11.43, 2.851, 6.531], [3.53, 0.349, 11.889], [12.179, 8.792, 5.282], [7.431, 1.661, 6.992], [1.584, 5.564, 9.59], [2.068, 1.658, 3.344], [9.197, 13.289, 12.752], [3.193, 8.289, 12.698], [3.822, 7.242, 1.151], [13.494, 4.029, 4.853], [7.497, 11.663, 0.177], [8.173, 5.323, 8.24], [11.933, 6.528, 3.52], [0.604, 0.005, 12.422], [12.854, 2.248, 13.273], [9.594, 9.491, 12.679], [3.945, 6.992, 4.972], [8.393, 7.265, 11.279], [6.879, 7.587, 0.97], [1.13, 7.809, 5.126], [13.508, 11.782, 11.589], [7.655, 3.429, 1.56], [11.268, 0.664, 1.147]], "Se": [[11.47, 2.135, 11.094], [9.588, 8.865, 8.569], [11.414, 4.282, 0.326], [8.593, 13.636, 7.723], [6.069, 4.118, 10.548], [8.082, 5.839, 13.541], [11.386, 8.091, 14.072], [4.791, 0.381, 6.177], [14.021, 6.197, 12.392], [12.148, 0.521, 5.412], [9.093, 1.272, 14.058], [4.342, 10.643, 1.26], [1.122, 12.759, 5.991], [1.682, 2.974, 11.006], [1.269, 2.432, 6.036], [12.199, 11.705, 7.602], [4.427, 9.576, 5.06], [5.206, 3.214, 14.197], [7.894, 8.365, 5.179], [3.873, 11.221, 8.145], [6.562, 5.575, 2.778], [5.964, 7.86, 8.456], [7.291, 11.158, 10.278], [3.226, 0.644, 9.311], [13.911, 0.531, 8.871], [1.027, 11.661, 9.765], [9.746, 3.324, 3.501], [3.0, 5.812, 11.872], [1.339, 3.716, 0.791], [6.532, 1.596, 3.082], [3.731, 3.733, 3.508], [9.024, 2.832, 8.842], [2.263, 8.105, 8.897], [3.567, 4.673, 8.154], [11.368, 12.631, 0.094], [1.3, 10.579, 3.27], [5.841, 8.78, 12.408], [6.934, 0.484, 11.337], [14.034, 13.958, 2.377], [9.981, 10.058, 2.357], [0.744, 9.678, 13.994], [3.272, 0.552, 0.994], [10.369, 5.61, 6.765], [12.932, 9.067, 10.367], [6.916, 4.647, 6.07], [6.936, 11.83, 4.048], [0.05, 5.845, 6.545], [3.683, 11.945, 11.964], [10.549, 5.809, 10.907]]}}, "run_times": ["melt and quench on a learned NEP in LAMMPS, and an anneal on PET-MAD-S 1.6, 6 runs (100 atoms): 830 to 1,488 s each on 4 vCPUs (AMD EPYC, Intel Xeon).", "r²SCAN+rVV10 relaxation in VASP, 6 runs (100 atoms): 515 to 1,425 s each on 16 vCPUs (AMD EPYC, Intel Xeon).", "r²SCAN response to a field in VASP, 4 runs (100 atoms): 2,465 to 5,102 s each on 16 vCPUs (AMD EPYC).", "r²SCAN+rVV10 force constants in VASP, 4 runs (100 atoms): 376 to 771 s each on 16 vCPUs (AMD EPYC, Intel Xeon).", "r²SCAN+rVV10 elastic constants in VASP, 6 runs (100 atoms): 864 to 2,098 s each on 16 vCPUs (AMD EPYC, Intel Xeon).", "HSE06 levels in VASP, 4 runs (100 atoms): 181 to 367 s each on 16 vCPUs (AMD EPYC).", "r²SCAN optical spectrum in VASP, 4 runs (100 atoms): 564 to 809 s each on 16 vCPUs (AMD EPYC)."]}